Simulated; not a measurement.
{"formula": "K2HgSnTe4", "space_group": "I-42m", "property": "electric field gradients and quadrupole couplings", "method": {"name": "r²SCAN+rVV10", "program": "dft", "known_error": "These runs use's own PAW data, which differ from the ground state's."}, "notes": ["The gradients are for atoms at rest. Vzz is the tensor's principal value of largest size. A coupling is the size of eQVzz/h, for the isotope's tabulated quadrupole moment Q (Stone, IAEA, INDC(NDS)-0833, 2021).", "Spin–orbit coupling is left out, which can move the gradients at and beside Hg, Sn and Te. In our tests it moved some heavy elements' by next to nothing, and Bi's in Bi₂Se₃ by over half.", "We haven't compared a gradient at Hg with measurement, so the known error doesn't cover it.", "The remaining notes are on the crystal's structure and ground state.", "Without spin–orbit coupling, a narrow gap in r²SCAN+rVV10 of a compound of Sb, Te, Hg or Tl can be too wide as well as too narrow.", "With spin–orbit coupling a gap in r²SCAN+rVV10 is usually too narrow, so it needn't be nearer the real one than the gap without."], "caution": "Some of these results are doubtful; see the notes after them.", "values": {"sites": {"K": {"Vzz_1e21_V_per_m2": 1.22, "asymmetry": 0.32, "isotope": "39K", "quadrupole_coupling_size_MHz": 1.78, "highest_NQR_line_MHz": 0.903}, "Hg": {"Vzz_1e21_V_per_m2": -4.94, "asymmetry": 0.0, "Vzz_axis": "along c", "isotope": "201Hg", "quadrupole_coupling_size_MHz": 46.3, "highest_NQR_line_MHz": 23.1}, "Sn": {"Vzz_1e21_V_per_m2": -1.04, "asymmetry": 0.0}, "Te": {"Vzz_1e21_V_per_m2": -44.5, "asymmetry": 0.98}}}, "structure": {"cell": {"a": 8.576, "c": 7.343}, "sites": [["K", "4c", 0, 0.5, 0], ["Hg", "2a", 0, 0, 0], ["Sn", "2b", 0, 0, 0.5], ["Te", "8i", 0.1781, 0.1781, 0.2616]], "relaxed_in": "r²SCAN+rVV10", "starting_structure": "a calculated one from the Materials Project"}, "ground_state": {"method": "r²SCAN+rVV10", "program": "dft", "energy_above_hull_meV_per_atom": 0, "magnetic_order": "none"}, "notes_on_the_results": {"notes": ["Where the asymmetry is near 1, Vzz's sign and axis say little."]}, "run_times": {"this_property": ["r²SCAN+rVV10 single point with electric field gradients (8 atoms, 144 k-points): 34 s on 4 vCPUs (Intel Xeon)."]}}